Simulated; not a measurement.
{"formula": "Tl2ZrI2Br4", "space_group": "C2/m", "property": "electric field gradients and quadrupole couplings", "method": {"name": "r²SCAN+rVV10", "program": "dft", "known_error": "In our tests on 74 crystals, 83 quadrupole couplings of various elements lay typically 10% from the measured ones, and within 25% four times in five, though small ones can be far off."}, "notes": ["The gradients are for atoms at rest. Vzz is the tensor's principal value of largest size. A coupling is the size of eQVzz/h, for the isotope's tabulated quadrupole moment Q (Stone, IAEA, INDC(NDS)-0833, 2021).", "Spin–orbit coupling is left out, which can move the gradients at and beside Tl and I. In our tests it moved some heavy elements' by next to nothing, and Bi's in Bi₂Se₃ by over half.", "We haven't compared a gradient at Tl with measurement, so the known error doesn't cover it.", "The remaining notes are on the crystal's structure and ground state.", "The gap of a halide in r²SCAN+rVV10 is typically 25 to 35% too narrow, by our tests.", "With spin–orbit coupling a gap in r²SCAN+rVV10 is usually too narrow, so it needn't be nearer the real one than the gap without."], "caution": "Some of these results are doubtful; see the notes after them.", "values": {"sites": {"Tl": {"Vzz_1e21_V_per_m2": 3.11, "asymmetry": 0.98}, "Zr": {"Vzz_1e21_V_per_m2": 4.56, "asymmetry": 0.18, "isotope": "91Zr", "quadrupole_coupling_size_MHz": 19.4, "highest_NQR_line_MHz": 5.78}, "I": {"Vzz_1e21_V_per_m2": 14.6, "asymmetry": 0.08, "isotope": "127I", "quadrupole_coupling_size_MHz": 243, "highest_NQR_line_MHz": 72.8}, "Br": {"Vzz_1e21_V_per_m2": 8.51, "asymmetry": 0.28, "Vzz_axis": "towards a neighbouring Zr", "isotope": "79Br", "quadrupole_coupling_size_MHz": 63.5, "highest_NQR_line_MHz": 32.2}}}, "structure": {"cell": {"a": 13.564, "b": 7.373, "c": 7.467, "beta": 123.91}, "sites": [["Tl", "4i", 0.2461, 0, 0.7919], ["Zr", "2a", 0, 0, 0], ["I", "4i", 0.2511, 0, 0.3266], ["Br", "8j", 0.0332, 0.249, 0.7889]], "relaxed_in": "r²SCAN+rVV10", "starting_structure": "a calculated one from the Alexandria database"}, "ground_state": {"method": "r²SCAN+rVV10", "program": "dft", "energy_above_hull_meV_per_atom": 11, "magnetic_order": "none"}, "notes_on_the_results": {"notes": ["By Löwdin's projections, Br's p orbital along the axis of Vzz holds 1.73 electrons, and the two across it 1.81 each on average. These counts move charge from anions to cations, so they compare only between sites with like neighbours, and to about 0.03 electron. In our tests an imbalance of under 0.2 electron followed the gradient poorly.", "Where the asymmetry is near 1, Vzz's sign and axis say little."]}, "run_times": {"this_property": ["r²SCAN+rVV10 single point with electric field gradients (9 atoms, 5×5×5 k-mesh): 28 s on 4 vCPUs (Intel Xeon).", "r²SCAN+rVV10 single point (9 atoms, 5×5×5 k-mesh): 37 s on 4 vCPUs (AMD EPYC).", "Together these used 4.3 vCPU-minutes."]}}